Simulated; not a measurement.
{"formula": "CaAg2Te2", "space_group": "P-3m1", "property": "dielectric response", "method": {"name": "r²SCAN perturbation theory for the field, and r²SCAN+rVV10 finite displacements for the vibrations, at 0 K", "program": "dft", "known_error": "In our tests against measurements, in r²SCAN, electronic permittivities over 5, in transition metals' compounds, were typically 16% too high (12 crystals), and static ones under 20 in those compounds were 13% off (10, mostly measured at room temperature)."}, "notes": ["In our tests on crystals that have gaps under 1.5 eV and no Pb or Bi, the electronic permittivity was up to 40% off.", "The indices and the reflectance, at normal incidence, hold well below the gap and above the vibrations, and the polarisability is by Clausius and Mossotti's relation. A single permittivity is a mean over directions, and the single index and the reflectance follow from the mean electronic permittivity. The principal indices are listed lowest first, and the birefringence is their spread.", "Tensors have x along a and y in the plane of a and b, and a Born tensor is that of the atom at its site's listed position, with a row for each direction of the field.", "The listed frequencies are harmonic, at Γ and transverse, with each degenerate set given once. Stability away from Γ wasn't calculated.", "The values leave out spin–orbit coupling.", "The remaining notes are on the crystal's structure and ground state.", "r²SCAN+rVV10 puts Cu's and Ag's filled d levels too high, so such a compound's gap is typically 0.6 to 1.1 eV too narrow, and can close.", "With spin–orbit coupling a gap in r²SCAN+rVV10 is usually too narrow, so it needn't be nearer the real one than the gap without."], "caution": "Some of these results are doubtful; see the notes after them.", "values": {"static_permittivity": 13.6, "electronic_permittivity": 8.07, "ionic_permittivity": 5.49, "refractive_index": 2.84, "principal_refractive_indices": [2.803, 2.803, 2.913], "birefringence": 0.11, "reflectance_below_the_gap": 0.23, "electronic_polarisability_Å3_per_formula_unit": 22.7, "static_permittivity_tensor": [[13.8, 0, 0], [0, 13.8, 0], [0, 0, 13.1]], "electronic_permittivity_tensor": [[7.86, 0, 0], [0, 7.86, 0], [0, 0, 8.48]], "born_charges_e": [{"site": "Ag", "mean": 1.15, "tensor": [[1.17, 0, 0], [0, 1.17, 0], [0, 0, 1.09]]}, {"site": "Ca", "mean": 2.65, "tensor": [[2.56, 0, 0], [0, 2.56, 0], [0, 0, 2.83]]}, {"site": "Te", "mean": -2.47, "tensor": [[-2.45, 0, 0], [0, -2.45, 0], [0, 0, -2.5]]}], "infrared_active_frequencies_cm-1": [72, 113, 159, 180], "permittivity_that_each_adds": [1.52, 0.58, 2.42, 0.97], "other_optical_frequencies_cm-1": [47, 74, 107, 139], "highest_polar_longitudinal_frequency_cm-1": 211}, "structure": {"cell": {"a": 4.551, "c": 7.538}, "sites": [["Ag", "2d", "1/3", "2/3", 0.392], ["Ca", "1a", 0, 0, 0], ["Te", "2d", "1/3", "2/3", 0.7676]], "relaxed_in": "r²SCAN+rVV10", "starting_structure": "a calculated one from the Alexandria database"}, "ground_state": {"method": "r²SCAN+rVV10", "program": "dft", "energy_above_hull_meV_per_atom": 23, "magnetic_order": "none"}, "notes_on_the_results": {"notes": ["The least direct gap is only 1.46 eV in r²SCAN+rVV10, whose gaps are usually too narrow, so the electronic permittivity and the figures that grow with it may be too large. In our tests r²SCAN's ε∞ was 7% above measurement in GaAs, but 29% in Cu₂O, whose band edge has d states.", "Of the 5.49 that the ions add to the mean permittivity, 2.42 comes from the vibration at 159 cm⁻¹ (kinetic energy 84% Ca and 16% Te), 1.52 from that at 72 cm⁻¹ (58% Ag and 34% Te) and 0.97 from that at 180 cm⁻¹ (90% Ca). The polar vibrations' mean frequency, weighted by what each adds and taken over inverse squares, is 109 cm⁻¹.", "The lowest optical vibration's kinetic energy is 68% Ag and 32% Te, and the highest one's 90% Ca.", "The structure's symmetry forbids piezoelectricity."]}, "run_times": {"this_property": ["r²SCAN+rVV10 finite-difference Γ-point phonons with their ground state (5 atoms, 196 k-points): 17 s on 16 vCPUs (AMD EPYC).", "r²SCAN DFPT permittivity and Born charges with their ground state (5 atoms, 196 k-points, further k-points of its own for the field's response): 18 s on 16 vCPUs (AMD EPYC).", "Together these used 9.3 vCPU-minutes."]}}